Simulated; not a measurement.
{"subject": "A step of wet etching: the Si–Si bond of SiF₂–Si on an edge of a ten-atom cage cut from silicon and capped with H, as on a (100) face, attacked in water by F⁻, with 3 further water molecules", "context": "The cluster is a free molecule that stands for one site of silicon, with no lattice to hold it. The etchant is met in ammonium fluoride and buffered HF. Clusters and etchants are crossed systematically, so this needn't be a workable etch, and one step's rate isn't a film's etch rate.", "cluster_smiles": "F[Si:1]1(F)[SiH]2[SiH2][SiH]3[SiH2][SiH]([SiH2]2)[SiH2][SiH:2]1[SiH2]3", "etchant_smiles": "[F-:3]", "numbered_atoms": "1 is the centre, 2 leaves it, and 3 or an atom like it attacks. Protons on N, O, S and halogens are free to move, so the names are of the starting forms.", "total_charge": -1, "method": {"search": "A learned potential (OrbMol-v2), with a correction for the solvent that we fitted to DFT, searched at random for the complexes, intermediates and saddles, with protons passing directly or by way of the other molecules. It kept only paths on which the named etchant breaks the named bond, though a water may bind the centre too, and which leave the cluster's other bonds whole. So an attack by another of the molecules, on another bond or on a capping group may be faster. Most of that search ran on a quicker network that we taught to copy the potential, which then refined the lowest. All structures are closed shells, so no path by way of radicals, or of the solid's own electrons and holes, was searched.", "structures_and_vibrations": "B3LYP-D4 in PySCF, in a C-PCM continuum of water with SMD's radii (but at least 2 Å for metals), then converged the lowest candidates, followed each saddle downhill to both its ends by relaxations in short steps, and gave the vibrations, by differences of its forces. Its basis is def2-SVP on H to F, and def2-TZVP on heavier atoms without the main groups' f functions, with diffuse functions on N, chalcogens and halogens. Every structure, vibration and energy here is from DFT or beyond. ", "energies": "Final energies are single points by PySCF, in the def2-TZVPD basis with density fitting, in SMD's continuum of water at 25 °C, with SMD18's radii for Br and I and at least 2 Å for each metal. Elements past Kr have def2's scalar-relativistic core potentials, and there is no other relativity, no spin–orbit coupling and no counterpoise correction. The second continuum is C-PCM, with 1.2 times the van der Waals radii (1.32 Å for H, and at least 2.4 Å for metals) and no surface tensions. The values in a vacuum are on the same structures. There most ions with two or more negative charges don't bind their last electrons, which only the basis holds in. CCSD(T) is a composite estimate of its basis limit in a vacuum, with ωB97M-V's solvation energy added: Hartree–Fock in quadruple zeta, MP2's correlation extrapolated from triple and quadruple zeta (both by PySCF), and Psi4's DLPNO-CCSD(T) less its local MP2 in triple zeta, with its normal cut-offs, but for a tight one on pairs and looser ones on triples. The bases are jun-cc-pV(n+d)Z for H, B to F and Al to Cl, cc-pwCVnZ for the d block, and aug-cc-pwCVnZ less its highest diffuse shell for the heavier p block, with core potentials from Cu on. The d block's outer cores and the heavier p block's d shells are correlated, and other cores are frozen. On 14 small reactions of ours, the local approximation was 0.014 eV (0.6% of their mean size) from canonical CCSD(T) on average, and at most 0.04 eV (3%), and bound every complex a little too weakly.", "charges_and_bond_orders": "Charges, Wiberg's bond orders (both in intrinsic atomic orbitals) and frontier levels are ωB97M-V's in SMD. Atoms are numbered by their lines in that point's own structure, and angles are in degrees.", "free_energies": "A free energy adds to each method's energy the zero-point and thermal terms of a rigid rotor and harmonic oscillator, with Grimme's free-rotor entropy for soft modes, at 1 mol/L. Each state is the lowest arrangement that was found for it, with no symmetry number or entropy of conformers, so values are for one bond. Changes of conformer and of hydrogen bonds, the moves of protons away from an intermediate's centre or within the reactants' and products' complexes, and a metal's uptake of water are all taken to be fast.", "barriers_and_rates": "The barrier is the largest rise in free energy along the path, from the separate reactants, their complex, or any intermediate that is reached before that rise's top. B3LYP-D4, with estimated thermal terms, judges which minima off the path are so reached. But where such a minimum seemed deep enough to raise the barrier, and its way in lay within about 30 kJ/mol of that top, ωB97M-V at 25 °C settles it for all methods. Every method's barrier is along the path that is lowest by ωB97M-V, which needn't be its own lowest. Rates are Eyring's, with no tunnelling or recrossing. The continuum is that of pure water at 25 °C at every temperature, which is a rough stand-in for a hot or concentrated bath, and its own entropy is counted in the energy. Bringing molecules together costs a gas's entropy here, so a barrier from the separate reactants probably grows too fast with temperature, by roughly 15 kJ/mol in 100 K, and these rates give no reliable activation energy."}, "known_errors": "These calculations missed their check against measurements, in every method. On 31 measured rates of molecules in water, ωB97M-V's barriers are 13 kJ/mol (17%) off on average, which is over a hundredfold in rate. It orders 49 of 53 clearly different pairs of molecules' rates rightly, but its differences are about as far off as the measured ones are large. Against 19 etch rates of Si, Ge and their compounds, each taken as one site's barrier, it's 27 kJ/mol (30%) off, and orders only 16 of 21 clear pairs rightly, so it doesn't predict selectivities. Its 22 activation energies are 30 kJ/mol (51%) too low on average. No molecule tested an oxidation, fluoride's attack on Si, or any bond of Si or Ge but Si–O, and nothing tested HfO₂, ZrO₂, a low-k film or any III–V compound but AlN. For Si–Si and Si–H bonds, ωB97M-V's barriers are 4 kJ/mol (5%) off on average against five etch rates of silicon, in baths with no oxidant. In our own tests, three new searches in place of the one, with an earlier and less thorough way of following them up, moved 102 barriers by 4 kJ/mol (6%) on average, 13 of them by over 10, and by at most 26. Converging and vibrating the structures again in a triple-zeta basis on every atom moved 21 smaller cases' barriers by 1.2 kJ/mol (1.4%) on average, and by at most 4. The forces leave out the grid's response. Adding it, on a finer grid, moved 34 structures' free energies by 0.3 kJ/mol on average (0.4% of a typical barrier), and by at most 3.", "separate_reactants": {"about": "The zero of every level is the cluster alone at 1 mol/L, and the etchant together with its waters at 1 mol/L, each in the continuum.", "cluster": {"centre": "Si2", "centre's_charge": 1.21, "centre's_neighbours": [{"atoms": "Si2–Si11", "group": "SiH(Si)(Si), which leaves", "length_ang": 2.346, "bond_order": 0.93, "charge": -0.04}, {"atoms": "Si2–F1", "group": "F", "length_ang": 1.63, "bond_order": 0.63, "charge": -0.58, "hydrogen_bonds_accepted": 0, "angle_from_the_leaving_atom": 110}, {"atoms": "Si2–F3", "group": "F", "length_ang": 1.63, "bond_order": 0.63, "charge": -0.58, "hydrogen_bonds_accepted": 0, "angle_from_the_leaving_atom": 110}, {"atoms": "Si2–Si4", "group": "SiH(Si)(Si)", "length_ang": 2.348, "bond_order": 0.93, "charge": -0.04, "angle_from_the_leaving_atom": 115}], "highest_filled_eV": -9.272, "lowest_empty_eV": 0.209}, "etchant_with_its_waters": {"molecules": "F⁻ + 3 H₂O", "highest_filled_eV": -11.043, "imaginary_modes_counted_as_real_per_cm": ["44i"]}}, "mechanism": "associative: the centre takes a new group, and the bond breaks afterwards", "lowest_path_found": [{"point": "held point 1", "what": "No lower saddle was found for this part, in which Si2–F13 forms. In its place this is the structure relaxed with Si2–F13 held apart, from which DFT falls to the bonded side when it's let go.", "force_left_on_that_bond_eV_per_ang": 0.15, "free_energy_at_25_C_kJ_per_mol": {"ωB97M-V": 27.2, "PBE0-D3(BJ)": 38.8, "r²SCAN-D4": 28.5, "LC-ωPBE-D3(BJ)": 33.4, "ωB97M-V in C-PCM": 34.9}, "energy_without_thermal_terms_by_ωB97M-V_kJ_per_mol": -40.2, "centre": "Si2", "centre's_charge": 1.2, "centre's_neighbours": [{"atoms": "Si2–Si11", "group": "SiH(Si)(Si), which leaves", "length_ang": 2.346, "bond_order": 0.93, "charge": -0.03}, {"atoms": "Si2–F1", "group": "F", "length_ang": 1.627, "bond_order": 0.63, "charge": -0.57, "hydrogen_bonds_accepted": 0, "angle_from_the_leaving_atom": 113}, {"atoms": "Si2–F3", "group": "F", "length_ang": 1.639, "bond_order": 0.61, "charge": -0.59, "hydrogen_bonds_accepted": 0, "angle_from_the_leaving_atom": 106}, {"atoms": "Si2–Si4", "group": "SiH(Si)(Si)", "length_ang": 2.346, "bond_order": 0.93, "charge": -0.03, "angle_from_the_leaving_atom": 115}, {"atoms": "Si2–F13", "group": "F", "length_ang": 3.275, "bond_order": 0, "charge": -0.66, "hydrogen_bonds_accepted": 3, "angle_from_the_leaving_atom": 79}]}, {"point": "intermediate 1", "what": "an adduct", "molecules": "Si₁₀H₁₄F₃⁻ + 3 H₂O", "free_energy_at_25_C_kJ_per_mol": {"ωB97M-V": -10.8, "PBE0-D3(BJ)": 4.7, "r²SCAN-D4": -5.7, "LC-ωPBE-D3(BJ)": -0.4, "ωB97M-V in C-PCM": -12.3}, "energy_without_thermal_terms_by_ωB97M-V_kJ_per_mol": -86.0, "centre": "Si2", "centre's_charge": 1.25, "centre's_neighbours": [{"atoms": "Si2–Si11", "group": "SiH(Si)(Si), which leaves", "length_ang": 2.363, "bond_order": 0.89, "charge": -0.04}, {"atoms": "Si2–F1", "group": "F", "length_ang": 1.659, "bond_order": 0.59, "charge": -0.59, "hydrogen_bonds_accepted": 0, "angle_from_the_leaving_atom": 125}, {"atoms": "Si2–F3", "group": "F", "length_ang": 1.768, "bond_order": 0.44, "charge": -0.63, "hydrogen_bonds_accepted": 1, "angle_from_the_leaving_atom": 91}, {"atoms": "Si2–Si4", "group": "SiH(Si)(Si)", "length_ang": 2.354, "bond_order": 0.9, "charge": -0.02, "angle_from_the_leaving_atom": 114}, {"atoms": "Si2–F13", "group": "F", "length_ang": 1.781, "bond_order": 0.43, "charge": -0.63, "hydrogen_bonds_accepted": 1, "angle_from_the_leaving_atom": 91}]}, {"point": "saddle 1", "what": "Between the two ends of its descents, Si2–O15 forms and Si2–Si11 breaks.", "unstable_mode_per_cm": "156i", "that_mode_mostly_changes": ["Si2–O15"], "free_energy_at_25_C_kJ_per_mol": {"ωB97M-V": 31.5, "PBE0-D3(BJ)": 51.7, "r²SCAN-D4": 38.9, "LC-ωPBE-D3(BJ)": 66.8, "ωB97M-V in C-PCM": 26.0}, "energy_without_thermal_terms_by_ωB97M-V_kJ_per_mol": -40.7, "centre": "Si2", "centre's_charge": 1.65, "centre's_neighbours": [{"atoms": "Si2–Si11", "group": "SiH(Si)(Si), which leaves", "length_ang": 3.763, "bond_order": 0.06, "charge": -0.41}, {"atoms": "Si2–F1", "group": "F", "length_ang": 1.627, "bond_order": 0.61, "charge": -0.59, "hydrogen_bonds_accepted": 0, "angle_from_the_leaving_atom": 173}, {"atoms": "Si2–F3", "group": "F", "length_ang": 1.652, "bond_order": 0.57, "charge": -0.61, "hydrogen_bonds_accepted": 0, "angle_from_the_leaving_atom": 81}, {"atoms": "Si2–Si4", "group": "SiH(Si)(Si)", "length_ang": 2.338, "bond_order": 0.91, "charge": -0.04, "angle_from_the_leaving_atom": 77}, {"atoms": "Si2–F13", "group": "F", "length_ang": 1.619, "bond_order": 0.62, "charge": -0.58, "hydrogen_bonds_accepted": 0, "angle_from_the_leaving_atom": 68}, {"atoms": "Si2–O15", "group": "OH₂", "length_ang": 2.26, "bond_order": 0.23, "charge": -0.76, "hydrogen_bonds_accepted": 0, "angle_from_the_leaving_atom": 98}]}, {"point": "intermediate 2", "what": "an intermediate with the bond broken and a new group on the centre", "molecules": "Si₁₀H₁₆OF₃⁻ + 2 H₂O", "free_energy_at_25_C_kJ_per_mol": {"ωB97M-V": 20.0, "PBE0-D3(BJ)": 32.8, "r²SCAN-D4": 17.9, "LC-ωPBE-D3(BJ)": 49.8, "ωB97M-V in C-PCM": 13.5}, "energy_without_thermal_terms_by_ωB97M-V_kJ_per_mol": -49.1, "centre": "Si2", "centre's_charge": 1.68, "centre's_neighbours": [{"atoms": "Si2–Si11", "group": "SiH(Si)(Si), which leaves", "length_ang": 4.306, "bond_order": 0, "charge": -0.38}, {"atoms": "Si2–F1", "group": "F", "length_ang": 1.638, "bond_order": 0.6, "charge": -0.6, "hydrogen_bonds_accepted": 0, "angle_from_the_leaving_atom": 67}, {"atoms": "Si2–F3", "group": "F", "length_ang": 1.696, "bond_order": 0.52, "charge": -0.64, "hydrogen_bonds_accepted": 0, "angle_from_the_leaving_atom": 142}, {"atoms": "Si2–Si4", "group": "SiH(Si)(Si)", "length_ang": 2.344, "bond_order": 0.88, "charge": -0.08, "angle_from_the_leaving_atom": 77}, {"atoms": "Si2–F13", "group": "F", "length_ang": 1.65, "bond_order": 0.58, "charge": -0.58, "hydrogen_bonds_accepted": 1, "angle_from_the_leaving_atom": 128}, {"atoms": "Si2–O16", "group": "OH₂", "length_ang": 1.869, "bond_order": 0.42, "charge": -0.73, "hydrogen_bonds_accepted": 0, "angle_from_the_leaving_atom": 43}], "imaginary_modes_counted_as_real_per_cm": ["9i"]}, {"point": "saddle 2", "what": "Between the two ends of its descents, H33 moves from O15 to Si11.", "unstable_mode_per_cm": "729i", "that_mode_mostly_changes": ["O15–H33", "Si11–H33"], "free_energy_at_25_C_kJ_per_mol": {"ωB97M-V": 23.6, "PBE0-D3(BJ)": 33.9, "r²SCAN-D4": 13.4, "LC-ωPBE-D3(BJ)": 47.7, "ωB97M-V in C-PCM": 15.0}, "energy_without_thermal_terms_by_ωB97M-V_kJ_per_mol": -39.4, "centre": "Si2", "centre's_charge": 1.67, "centre's_neighbours": [{"atoms": "Si2–Si11", "group": "SiH(Si)(Si), which leaves", "length_ang": 4.217, "bond_order": 0, "charge": -0.26}, {"atoms": "Si2–F1", "group": "F", "length_ang": 1.646, "bond_order": 0.6, "charge": -0.6, "hydrogen_bonds_accepted": 0, "angle_from_the_leaving_atom": 128}, {"atoms": "Si2–F3", "group": "F", "length_ang": 1.708, "bond_order": 0.51, "charge": -0.64, "hydrogen_bonds_accepted": 0, "angle_from_the_leaving_atom": 141}, {"atoms": "Si2–Si4", "group": "SiH(Si)(Si)", "length_ang": 2.351, "bond_order": 0.88, "charge": -0.07, "angle_from_the_leaving_atom": 77}, {"atoms": "Si2–F13", "group": "F", "length_ang": 1.659, "bond_order": 0.57, "charge": -0.58, "hydrogen_bonds_accepted": 1, "angle_from_the_leaving_atom": 69}, {"atoms": "Si2–O15", "group": "OH₂", "length_ang": 1.811, "bond_order": 0.49, "charge": -0.78, "hydrogen_bonds_accepted": 0, "angle_from_the_leaving_atom": 41}], "other_changing_bonds": [{"atoms": "Si11–H33", "length_ang": 1.894, "bond_order": 0.47}, {"atoms": "O15–H33", "length_ang": 1.194, "bond_order": 0.44}]}, {"point": "the products' complex", "molecules": "Si₁₀H₁₆OF₃⁻ + 2 H₂O", "free_energy_at_25_C_kJ_per_mol": {"ωB97M-V": -110.2, "PBE0-D3(BJ)": -74.3, "r²SCAN-D4": -99.4, "LC-ωPBE-D3(BJ)": -84.1, "ωB97M-V in C-PCM": -114.8}, "energy_without_thermal_terms_by_ωB97M-V_kJ_per_mol": -181.3, "centre": "Si2", "centre's_charge": 1.66, "centre's_neighbours": [{"atoms": "Si2–Si11", "group": "SiH₂(Si)(Si), which leaves", "length_ang": 4.674, "bond_order": 0, "charge": 0.23}, {"atoms": "Si2–F1", "group": "F", "length_ang": 1.727, "bond_order": 0.48, "charge": -0.62, "hydrogen_bonds_accepted": 1}, {"atoms": "Si2–F3", "group": "F", "length_ang": 1.647, "bond_order": 0.59, "charge": -0.6, "hydrogen_bonds_accepted": 0}, {"atoms": "Si2–Si4", "group": "SiH(Si)(Si)", "length_ang": 2.337, "bond_order": 0.86, "charge": -0.06}, {"atoms": "Si2–F13", "group": "F", "length_ang": 1.743, "bond_order": 0.45, "charge": -0.63, "hydrogen_bonds_accepted": 0}, {"atoms": "Si2–O16", "group": "OH", "length_ang": 1.681, "bond_order": 0.7, "charge": -0.87, "hydrogen_bonds_accepted": 1}]}], "barrier": {"at_25_C_kJ_per_mol": {"ωB97M-V": 42.3, "PBE0-D3(BJ)": 51.7, "r²SCAN-D4": 44.6, "LC-ωPBE-D3(BJ)": 67.2, "ωB97M-V in C-PCM": 38.4}, "range_over_the_methods_kJ_per_mol": 28.8, "that_range_as_percent_of_ωB97M-V's_barrier": 68, "by_ωB97M-V_it_runs": "from intermediate 1 to saddle 1", "its_parts_by_ωB97M-V_kJ_per_mol": {"energy_in_a_vacuum": 47.5, "the_continuum": -2.3, "zero_point_energy": -2.6, "thermal_enthalpy": -1.1, "minus_T_times_entropy": 0.8}, "the_same_rise_by_the_structures'_B3LYP-D4_kJ_per_mol": 65.1}, "rates": [{"celsius": 25, "barrier_by_ωB97M-V_kJ_per_mol": 42.3, "log10_of_the_rate_per_second_with_1_mol_per_L_of_etchant": {"ωB97M-V": 5.4, "PBE0-D3(BJ)": 3.7, "r²SCAN-D4": 5.0, "LC-ωPBE-D3(BJ)": 1.0, "ωB97M-V in C-PCM": 6.1}, "log10_of_the_dilute_rate_constant_from_the_separate_reactants_by_ωB97M-V_L_per_mol_s": 7.3}, {"celsius": 80, "barrier_by_ωB97M-V_kJ_per_mol": 43.2, "log10_of_the_rate_per_second_with_1_mol_per_L_of_etchant": {"ωB97M-V": 6.5, "PBE0-D3(BJ)": 3.5, "r²SCAN-D4": 5.4, "LC-ωPBE-D3(BJ)": 1.2, "ωB97M-V in C-PCM": 6.1}}], "no_reactants'_complex": "By ωB97M-V at 25 °C, the lowest that was found lies above both the separate reactants and a saddle or held point that leads on from it, so it's left out, and the path starts from the separate reactants.", "net_reaction": {"about": "That bond's reaction with the neutral reagent, between separate molecules in the continuum with no explicit water, each at 1 mol/L but for water, which is pure. Against eight measured equilibria, ωB97M-V's net reactions are 28 kJ/mol (109%) too favourable for the four in which HF replaces a borate's OH, and 6 (47%) off on average for the rest. Against the NBS tables (Wagman et al., J. Phys. Chem. Ref. Data 11, Suppl. 2, 1982), ωB97M-V in SMD hydrates a lone HF 14 kJ/mol (43%) too weakly, and a water 4 kJ/mol (16%) too strongly, which by itself makes the side with HF too high.", "smiles": "F + F[Si]1(F)[SiH]2[SiH2][SiH]3[SiH2][SiH]([SiH2]2)[SiH2][SiH]1[SiH2]3 >> F[Si](F)(F)[SiH]1[SiH2][SiH]2[SiH2][SiH2][SiH2][SiH]([SiH2]2)[SiH2]1", "free_energy_at_25_C_kJ_per_mol": {"ωB97M-V": -110.4, "PBE0-D3(BJ)": -89.3, "r²SCAN-D4": -107.3, "LC-ωPBE-D3(BJ)": -92.9, "CCSD(T)": -105.7, "ωB97M-V in C-PCM": -110.5}, "energy_without_thermal_terms_by_ωB97M-V_kJ_per_mol": -141.5}, "other_saddles_or_held_points": {"about": "These are the structures' own B3LYP-D4 energies, with no thermal terms, above the separate reactants. None is on the paths above.", "list": [{"between": ["intermediate 1", "an adduct"], "is_a_saddle": true, "energy_kJ_per_mol": -30.2, "changing_bonds_ang": ["Si–O 2.43"]}, {"between": ["the products' complex", "an intermediate with the bond broken and a new group on the centre"], "is_a_saddle": true, "energy_kJ_per_mol": 1.0, "changing_bonds_ang": ["Si–H 2.21", "O–H 1.19", "O–H 1.23", "O–H 1.03"]}, {"between": ["intermediate 2", "an intermediate with the bond broken and a new group on the centre"], "is_a_saddle": true, "energy_kJ_per_mol": 2.1, "changing_bonds_ang": ["O–H 1.22", "O–H 1.20"]}, {"between": ["intermediate 1", "an intermediate with the bond broken and a new group on the centre"], "is_a_saddle": false, "energy_kJ_per_mol": 4.5, "changing_bonds_ang": ["Si–Si 3.81"]}, {"between": ["intermediate 2", "an adduct"], "is_a_saddle": true, "energy_kJ_per_mol": 8.4, "changing_bonds_ang": ["Si–Si 3.25"]}, {"between": ["the products' complex", "intermediate 1"], "is_a_saddle": true, "energy_kJ_per_mol": 20.1, "changing_bonds_ang": ["Si–Si 3.40", "Si–O 1.83", "Si–H 2.37"]}, {"between": ["the products' complex", "an adduct"], "is_a_saddle": true, "energy_kJ_per_mol": 20.8, "changing_bonds_ang": ["Si–Si 3.40", "Si–H 2.36"]}, {"between": ["intermediate 1", "an intermediate with the bond broken and a new group on the centre"], "is_a_saddle": true, "energy_kJ_per_mol": 22.3, "changing_bonds_ang": ["Si–O 1.84", "O–H 1.23", "O–H 1.18"]}, {"between": ["an intermediate with the bond broken and a new group on the centre", "an adduct"], "is_a_saddle": true, "energy_kJ_per_mol": 23.0, "changing_bonds_ang": ["Si–Si 3.44", "O–H 1.07", "O–H 1.04", "O–H 1.41", "O–H 1.49"]}]}, "starts_in_the_search": 8975, "series": ["A bond on an edge of a ten-atom cage cut from silicon and capped with H, as on a (100) face, in which what changes is the centre's groups", "Si–Si bonds of a centre with F in cages cut from silicon, in which what changes is the site", "SiF₂–Si on an edge of a ten-atom cage cut from silicon and capped with H, as on a (100) face with each etchant"], "structures_ang": {"the separate cluster": ["F -0.947 2.317 -2.902", "Si 0.099 1.956 -1.706", "F 1.223 3.128 -1.841", "Si 1.082 -0.136 -2.120", "Si -0.638 -1.732 -2.007", "Si -1.687 -1.630 0.091", "Si -0.101 -2.027 1.776", "Si 1.587 -0.398 1.684", "Si 2.649 -0.502 -0.408", "Si 0.638 1.725 2.015", "Si -0.984 2.141 0.367", "Si -2.651 0.487 0.412", "H 1.729 -0.119 -3.462", "H -0.054 -3.086 -2.210", "H -1.624 -1.478 -3.092", "H -2.758 -2.667 0.150", "H 0.496 -3.379 1.594", "H -0.765 -1.987 3.108", "H 2.594 -0.653 2.754", "H 3.726 0.521 -0.493", "H 3.261 -1.846 -0.592", "H 1.689 2.777 1.952", "H -0.007 1.783 3.355", "H -1.562 3.508 0.496", "H -3.341 0.531 1.730", "H -3.653 0.766 -0.652"], "held point 1": ["F -2.939 0.410 1.572", "Si -1.932 1.078 0.483", "F -2.762 2.435 0.088", "Si 0.108 1.815 1.375", "Si 0.811 3.391 -0.226", "Si 1.040 2.354 -2.324", "Si 2.623 0.626 -2.161", "Si 1.902 -0.963 -0.587", "Si 1.774 0.168 1.461", "Si -0.107 -1.839 -1.415", "Si -1.748 -0.167 -1.497", "Si -1.004 1.442 -3.044", "F -0.654 -1.708 1.635", "O -1.030 -0.727 4.013", "O 0.967 -3.715 1.909", "O -3.025 -2.652 1.150", "H -0.114 2.479 2.691", "H 2.127 3.960 0.178", "H -0.166 4.511 -0.316", "H 1.494 3.368 -3.319", "H 2.795 -0.008 -3.498", "H 3.938 1.198 -1.756", "H 2.926 -2.045 -0.503", "H 3.053 0.935 1.578", "H 1.695 -0.702 2.655", "H 0.157 -2.183 -2.846", "H -0.559 -3.085 -0.756", "H -3.085 -0.692 -1.893", "H -2.020 2.520 -3.195", "H -0.808 0.804 -4.376", "H -0.865 -1.092 3.099", "H -0.147 -0.588 4.383", "H 0.348 -2.944 1.778", "H 0.928 -4.204 1.074", "H -3.607 -1.888 1.266", "H -2.112 -2.290 1.324"], "intermediate 1": ["F -2.807 1.085 -1.055", "Si -1.282 0.487 -0.792", "F -0.679 2.116 -1.119", "Si -0.031 -0.458 -2.549", "Si 1.992 0.713 -2.728", "Si 3.110 0.682 -0.662", "Si 3.565 -1.554 -0.110", "Si 1.553 -2.749 0.097", "Si 0.457 -2.681 -1.980", "Si 0.304 -1.774 1.832", "Si -0.190 0.458 1.303", "Si 1.838 1.616 1.079", "F -2.066 -1.072 -0.434", "O -3.771 -0.631 1.657", "O -1.956 3.844 0.727", "O -3.815 2.136 1.978", "H -0.758 -0.417 -3.854", "H 1.761 2.118 -3.166", "H 2.886 0.079 -3.741", "H 4.401 1.424 -0.787", "H 4.325 -1.614 1.171", "H 4.417 -2.175 -1.165", "H 1.868 -4.167 0.445", "H 1.362 -3.305 -2.990", "H -0.782 -3.507 -1.935", "H -0.941 -2.557 2.071", "H 1.121 -1.862 3.077", "H -0.984 1.065 2.410", "H 1.605 3.064 0.821", "H 2.647 1.519 2.329", "H -3.197 -0.897 0.908", "H -3.380 -1.062 2.433", "H -1.499 3.322 0.042", "H -2.593 3.217 1.137", "H -4.710 2.379 1.699", "H -3.771 1.158 1.849"], "saddle 1": ["F -2.485 -3.473 0.350", "Si -2.075 -1.899 0.348", "F -2.950 -1.457 -0.983", "Si 0.097 -1.636 -0.477", "Si 1.749 -0.389 0.641", "Si 2.102 1.825 -0.069", "Si 2.014 1.958 -2.408", "Si -0.094 1.202 -3.106", "Si 0.003 -1.111 -2.765", "Si -1.808 2.176 -1.828", "Si -1.545 1.824 0.489", "Si 0.367 3.160 0.773", "F -3.054 -1.182 1.420", "O 1.281 -3.798 2.423", "O -1.091 -2.427 2.312", "O -1.000 0.083 3.375", "H 0.588 -3.052 -0.411", "H 3.001 -1.167 0.388", "H 1.527 -0.426 2.112", "H 3.471 2.212 0.395", "H 2.233 3.376 -2.817", "H 3.090 1.151 -3.056", "H -0.255 1.463 -4.570", "H 1.250 -1.642 -3.393", "H -1.138 -1.828 -3.399", "H -3.077 1.564 -2.341", "H -1.883 3.602 -2.290", "H -2.619 2.816 0.923", "H 0.673 3.392 2.222", "H 0.494 4.515 0.141", "H 1.599 -3.997 1.527", "H -1.153 0.528 2.503", "H -0.224 -2.902 2.326", "H 1.980 -3.247 2.809", "H -0.108 0.365 3.631", "H -0.961 -1.577 2.805"], "intermediate 2": ["F -2.047 -0.144 2.744", "Si -1.206 -1.397 2.105", "F -2.618 -2.336 2.049", "Si -0.947 -1.599 -0.215", "Si 1.131 -1.169 -1.244", "Si 1.436 0.890 -2.338", "Si -0.514 1.459 -3.505", "Si -2.238 1.724 -1.939", "Si -2.747 -0.441 -1.202", "Si -1.582 3.177 -0.211", "Si 0.337 2.453 0.948", "Si 1.894 2.606 -0.804", "F -0.530 -2.481 3.149", "O 2.671 -1.480 2.520", "O 1.714 -4.026 2.251", "O 0.312 -0.361 2.447", "H -1.221 -3.043 -0.489", "H 1.272 -2.245 -2.271", "H 2.237 -1.381 -0.271", "H 2.551 0.683 -3.314", "H -0.286 2.728 -4.256", "H -0.879 0.418 -4.510", "H -3.457 2.240 -2.637", "H -3.883 -0.420 -0.236", "H -3.206 -1.232 -2.382", "H -2.770 3.273 0.698", "H -1.505 4.527 -0.860", "H 0.642 3.746 1.685", "H 3.293 2.377 -0.322", "H 1.973 3.875 -1.601", "H 2.456 -2.439 2.404", "H 3.186 -1.240 1.734", "H 2.089 -4.716 2.820", "H 0.856 -3.805 2.653", "H 0.351 0.560 1.970", "H 1.235 -0.783 2.431"], "saddle 2": ["F -1.004 -1.792 -3.670", "Si -0.817 -0.555 -2.601", "F -1.727 0.461 -3.629", "Si -2.290 0.001 -0.855", "Si -2.375 -1.364 1.067", "Si -1.257 -0.642 3.008", "Si -1.481 1.677 3.267", "Si -0.540 2.729 1.395", "Si -2.012 2.289 -0.373", "Si 1.638 1.950 0.982", "Si 1.738 -0.389 0.750", "Si 1.034 -1.121 2.865", "F 0.532 0.356 -2.922", "O 2.254 -2.888 -2.771", "O 0.176 -1.675 -1.581", "O 3.269 -0.337 -2.989", "H -3.656 -0.099 -1.456", "H -1.917 -2.740 0.721", "H -3.824 -1.481 1.413", "H -1.905 -1.331 4.166", "H -0.786 2.099 4.518", "H -2.912 2.075 3.405", "H -0.533 4.208 1.617", "H -1.571 2.992 -1.612", "H -3.343 2.858 -0.009", "H 2.103 2.639 -0.262", "H 2.490 2.511 2.079", "H 3.232 -0.629 0.762", "H 1.701 -0.527 4.067", "H 1.194 -2.601 3.010", "H 2.741 -2.039 -2.913", "H 2.084 -3.236 -3.659", "H 0.754 -1.169 -0.667", "H 0.888 -2.194 -2.058", "H 2.379 0.049 -2.883", "H 3.746 -0.085 -2.183"], "the products' complex": ["F 1.702 -2.742 1.403", "Si 1.109 -1.411 0.477", "F 1.551 -2.188 -0.907", "Si -1.052 -1.610 1.343", "Si -1.564 0.387 2.463", "Si -1.747 2.243 1.038", "Si -3.406 1.812 -0.559", "Si -2.780 -0.055 -1.829", "Si -2.570 -1.918 -0.417", "Si -0.851 0.443 -3.080", "Si 0.404 2.275 -2.309", "Si 0.253 2.856 -0.037", "F 0.503 -0.086 -0.479", "O 4.280 -3.744 1.037", "O 4.997 -1.034 1.256", "O 2.307 -0.432 1.133", "H -1.220 -2.736 2.308", "H -2.863 0.252 3.184", "H -0.525 0.664 3.497", "H -2.181 3.404 1.873", "H -4.710 1.559 0.117", "H -3.581 2.997 -1.447", "H -3.878 -0.356 -2.798", "H -2.165 -3.101 -1.231", "H -3.926 -2.220 0.129", "H 0.009 -0.759 -3.234", "H -1.325 0.793 -4.454", "H -0.014 3.470 -3.100", "H 1.435 2.343 0.710", "H 0.342 4.345 0.047", "H 3.330 -3.546 1.144", "H 2.248 0.493 0.849", "H 5.319 -0.791 2.137", "H 1.840 2.039 -2.636", "H 4.687 -2.853 1.116", "H 4.040 -0.792 1.258"]}, "run_times": ["search by a learned potential (OrbMol-v2) plus a model of solvation (36 atoms): 1,187 s on 32 vCPUs (AMD EPYC).", "convergence of saddles, with the descents to their ends, by B3LYP-D4 in C-PCM water, in PySCF, 12 runs (36 atoms): 628 to 6,130 s each on 16 vCPUs (AMD EPYC, Intel Xeon).", "relaxation of the lowest candidates by B3LYP-D4 in C-PCM water, in PySCF, 7 runs (26 to 36 atoms): 85 to 1,431 s each on 16 vCPUs (AMD EPYC, Intel Xeon).", "vibrations by B3LYP-D4 in C-PCM water, in PySCF, 16 runs (26 to 36 atoms): 917 to 1,958 s each on 32 vCPUs (AMD EPYC, Intel Xeon).", "def2-TZVPD single points in PySCF, in four functionals in SMD water, and in ωB97M-V also in C-PCM and a vacuum, 12 runs (36 atoms): 713 to 1,074 s each on 16 vCPUs (AMD EPYC, Intel Xeon).", "search by a learned potential (OrbMol-v2) plus a model of solvation, 3 runs (10 to 28 atoms): 50 to 478 s each on 16 vCPUs (AMD EPYC, Intel Xeon).", "relaxation of the lowest candidates by B3LYP-D4 in C-PCM water, in PySCF, 2 runs (2 to 10 atoms): 12 to 149 s each on 4 vCPUs (AMD EPYC, Intel Xeon).", "vibrations by B3LYP-D4 in C-PCM water, in PySCF, 2 runs (2 to 10 atoms): 7 to 75 s each on 4 vCPUs (AMD EPYC, Intel Xeon).", "search by a learned potential (OrbMol-v2) plus a model of solvation (2 atoms): 11 s on 4 vCPUs (AMD EPYC).", "def2-TZVPD single points in PySCF, in four functionals in SMD water, and in ωB97M-V also in C-PCM and a vacuum, 2 runs (26 to 28 atoms): 649 to 840 s each on 8 vCPUs (AMD EPYC, Intel Xeon).", "def2-TZVPD single points in PySCF, in four functionals in SMD water, and in ωB97M-V also in C-PCM and a vacuum, 2 runs (2 to 10 atoms): 11 to 136 s each on 4 vCPUs (AMD EPYC, Intel Xeon)."]}